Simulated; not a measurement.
{"formula": "CsTbCdSe3", "space_group": "Cmcm", "property": "relaxed structure and ground state", "method": {"name": "vdW-DF3-opt2", "program": "VASP 6.6.1", "in_general": "The crystal is relaxed with density functional theory in VASP, a plane-wave PAW code, using vdW-DF3-opt2, a nonlocal van der Waals functional, with spin. DFT starts from a learned potential's guess (PET-MAD or PET-OMat) where that lies near the starting structure, and from the starting structure too where the guess goes far. A few collinear magnetic orders are tried wherever a moment survives, and the relaxation keeps the starting symmetry unless such an order lowers it. All this is at 0 K, for perfectly ordered crystals, without zero-point energy, spin–orbit coupling or a Hubbard U. VASP gives the energies, forces and stresses, and our own optimiser moves the atoms and the cell, with the stress corrected for the finite cutoff.", "caveats": ["Holding 4f in the core can leave false steps in formation energy against La and Lu, which keep it in the valence. We haven't measured them in vdW-DF3-opt2. A frozen 4f shell overstates the lanthanides' contraction. In our r²SCAN tests against measured cells, insulators' volumes were typically 2% too large with Pr or Nd and 1 to 2% too small with Dy to Tm, against 0.5% too large with Y, La or Lu.", "Our PAW files hold the 4f electrons of Tb in the core, as those of a trivalent ion, so its 4f moments and levels are left out unless a method treats that shell by name."]}, "notes": ["Tb is calculated as trivalent, with its 4f electrons held in the core, so their moment and levels are left out.", "Holding 4f in the core can leave false steps in formation energy against La and Lu, which keep it in the valence. We haven't measured them in vdW-DF3-opt2. A frozen 4f shell overstates the lanthanides' contraction. In our r²SCAN tests against measured cells, insulators' volumes were typically 2% too large with Pr or Nd and 1 to 2% too small with Dy to Tm, against 0.5% too large with Y, La or Lu."], "structure": {"cell": {"a": 4.248, "b": 15.763, "c": 11.052}, "sites": [["Cs", "4c", 0, 0.2559, 0.25], ["Tb", "4a", 0, 0, 0], ["Cd", "4c", 0, 0.5422, 0.25], ["Se", "4c", 0, 0.9382, 0.25], ["Se", "8f", 0, 0.3775, 0.5439]], "relaxed_in": "vdW-DF3-opt2", "starting_structure": "a measured one from the Crystallography Open Database", "before_relaxation": {"space_group": "Cmcm", "cell": {"a": 4.261, "b": 15.832, "c": 11.11}, "sites": [["Cs", "4c", 0, 0.2574, 0.25], ["Tb", "4a", 0, 0, 0], ["Cd", "4c", 0, 0.5416, 0.25], ["Se", "4c", 0, 0.9402, 0.25], ["Se", "8f", 0, 0.3793, 0.546]]}}, "values": {"volume_Å3_per_atom": 30.84, "density_g_per_cm3": 5.75, "formation_energy_eV_per_atom": -1.39, "band_gap_eV": 1.98, "least_direct_gap_eV": 1.98, "magnetic_order_without_4f_moments": "none"}, "measured": ["Measured at 153 K: a = 4.261 Å, b = 15.832 Å and c = 11.110 Å (Mitchell et al., Inorganic Chemistry, 2003; COD 4313793). The relaxed volume is 1.3% smaller. In the measured cell, the relaxed fractional coordinates put every atom within 0.04 Å of its measured place."], "notes_on_the_results": {"notes": ["Relaxed CsTbCdSe₃: space group Cmcm, 12 atoms in the primitive cell, 30.84 Å³ per atom, 5.75 g/cm³", "Neighbours: Cs has 8 Se (2 at 3.57, 4 at 3.76 and 2 at 3.77 Å). Tb has 6 Se (4 at 2.91 and 2 at 2.93 Å) [TbSe₆ octahedron, angles 86 to 94°]. Cd has 4 Se (2 at 2.61 and 2 at 2.68 Å) [CdSe₄ tetrahedron, angles 105 to 122°]. Se1 has 2 Cd at 2.68 Å, 2 Tb at 2.93 Å and 2 Cs at 3.57 Å. Se2 has 1 Cd at 2.61 Å, 2 Tb at 2.91 Å and 3 Cs (2 at 3.76 and 1 at 3.77 Å). The shortest Tb–Cd distance is 3.55 Å and Cs–Cd 3.98 Å.", "Formation energy: −1.390 eV per atom, from bcc Cs (space group Im-3m), hcp Tb (space group P6_3/mmc), hcp Cd (space group P6_3/mmc) and trigonal Se (space group P3_121).", "Magnetism: no moments survive from a start with parallel spins. Tb's 4f moment is left out, since its 4f electrons are held in the core.", "Band gap (vdW-DF3-opt2): 1.98 eV, direct, at Γ."]}, "run_times": {"this_calculation": ["VASP, vdW-DF3-opt2 single point, 2 runs (12 atoms): 62 s (20 k-points, spin-polarised, light settings) and 1.7 min (81 k-points) on 16 vCPUs.", "The learned potential PET-OMat, finite-difference Hessian to precondition DFT's relaxation (12 atoms): 11 s on 4 vCPUs (AMD EPYC).", "VASP, vdW-DF3-opt2 relaxation (12 atoms, 20 k-points, 4 steps): 3.0 min on 16 vCPUs (AMD EPYC).", "VASP, vdW-DF3-opt2 single point with band energies (12 atoms, 24 k-points, bands at 53 k-points): 76 s on 16 vCPUs (AMD EPYC).", "Together these used 1.9 vCPU-hours."]}}